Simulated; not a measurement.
{"series": "Ions by the loss of Cp from MCp(NMe3), in the gas", "what_changes": "the central atom, M", "about": "These values are gathered from the members' own records, and the series may have further members that aren't given here. A pair of members is compared in the methods that have both. The methods disagree on it if two put it in opposite orders, each by more than any stated margin, and it's otherwise too close to tell if one is within that margin. Signs are counted likewise. A percentage is null where the mean size is within the margin. Agreement between methods doesn't show that they're right.", "quantities": [{"quantity": "the threshold at 0 K of dissociative attachment, with the electron on what is lost, in eV", "methods_and_checks": ["A threshold is the least energy that an electron has to bring for the parts at rest, with no barrier or resonance calculated, and a negative one means that the step gives out energy. Single points in PySCF, in a triple-zeta basis with diffuse functions (quadruple zeta for CCSD(T)), on ωB97X-D3(BJ) structures, with a shared spin–orbit shift and, unless the value is vertical, zero-point energy. A member may never have been made. Each ion has the lowest form that any start reached. Other isomers weren't searched for, and may lie lower. Thresholds of attachment aren't checked against measurements."], "members": [{"member": "e⁻ + CoCp(NMe3) → Co(NMe3) + Cp⁻", "ωB97M-V": 1.7, "PBE0-D3(BJ)": 1.64, "r²SCAN-D4": 1.85, "B2GP-PLYP-D3(BJ)": 2.05}, {"member": "e⁻ + RhCp(NMe3) → Rh(NMe3) + Cp⁻", "ωB97M-V": 1.57, "PBE0-D3(BJ)": 1.72, "r²SCAN-D4": 1.86, "B2GP-PLYP-D3(BJ)": 1.65}, {"member": "e⁻ + IrCp(NMe3) → Ir(NMe3) + Cp⁻", "note": "In the reference determinant of B2GP-PLYP-D3(BJ), Ir(NMe3) is a mixture of spins (⟨S²⟩ is 0.98, against 0.75 for a pure doublet), which makes B2GP-PLYP-D3(BJ) less sure.", "ωB97M-V": 1.67, "PBE0-D3(BJ)": 1.77, "r²SCAN-D4": 1.79, "B2GP-PLYP-D3(BJ)": 1.81}, {"member": "e⁻ + CuCp(NMe3) → Cu(NMe3) + Cp⁻", "ωB97M-V": 1.53, "PBE0-D3(BJ)": 1.39, "r²SCAN-D4": 1.49, "B2GP-PLYP-D3(BJ)": 1.55}], "agreement": {"margin": 0.05, "all methods": {"on_each_member's_sign": {"agree": 4, "disagree": 0}, "on_each_pair's_order": {"agree": 2, "disagree": 3, "too_close_to_tell": 1}}, "PBE0-D3(BJ) against ωB97M-V": {"on_each_member's_sign": {"agree": 4, "disagree": 0}, "on_each_pair's_order": {"agree": 2, "disagree": 1, "too_close_to_tell": 3}, "mean_difference": 0.0125, "mean_absolute_difference_as_percent_of_the_mean_size": 7.0, "mean_absolute_difference_in_changes_between_members_as_percent_of_their_mean_size": 168.9}, "r²SCAN-D4 against ωB97M-V": {"on_each_member's_sign": {"agree": 4, "disagree": 0}, "on_each_pair's_order": {"agree": 2, "disagree": 1, "too_close_to_tell": 3}, "mean_difference": 0.13, "mean_absolute_difference_as_percent_of_the_mean_size": 9.3, "mean_absolute_difference_in_changes_between_members_as_percent_of_their_mean_size": 167.2}, "B2GP-PLYP-D3(BJ) against ωB97M-V": {"on_each_member's_sign": {"agree": 4, "disagree": 0}, "on_each_pair's_order": {"agree": 4, "disagree": 0, "too_close_to_tell": 2}, "mean_difference": 0.147, "mean_absolute_difference_as_percent_of_the_mean_size": 9.1, "mean_absolute_difference_in_changes_between_members_as_percent_of_their_mean_size": 172.1}}}, {"quantity": "the threshold at 0 K of dissociative ionisation, in eV", "methods_and_checks": ["A threshold is the least energy that an electron has to bring for the parts at rest, with no barrier or resonance calculated, and a negative one means that the step gives out energy. Single points in PySCF, in a triple-zeta basis with diffuse functions (quadruple zeta for CCSD(T)), on ωB97X-D3(BJ) structures, with a shared spin–orbit shift and, unless the value is vertical, zero-point energy. A member may never have been made. Each ion has the lowest form that any start reached. Other isomers weren't searched for, and may lie lower. The check that follows covers only the members that are marked as within it. On 16 measured thresholds of dissociative ionisation (of halomethanes, three hydrides and three carbonyls), ωB97M-V is off by a mean of 0.25 eV (2.1%), which passes the limit of 3% that was set beforehand, as do its trends."], "members": [{"member": "e⁻ + CoCp(NMe3) → Co(NMe3)⁺ + Cp + 2 e⁻", "note": "In r²SCAN-D4, Co(NMe3)⁺ slid away from the electronic state that it started in.", "ωB97M-V": 9.13, "PBE0-D3(BJ)": 9.13, "r²SCAN-D4": 9.41, "B2GP-PLYP-D3(BJ)": 9.26}, {"member": "e⁻ + RhCp(NMe3) → Rh(NMe3)⁺ + Cp + 2 e⁻", "note": "The singlet of Rh(NMe3)⁺ lies too close to its triplet to be sure of its spin.", "ωB97M-V": 9.01, "PBE0-D3(BJ)": 9.02, "r²SCAN-D4": 9.21, "B2GP-PLYP-D3(BJ)": 9.21}, {"member": "e⁻ + IrCp(NMe3) → Ir(NMe3)⁺ (rearranged) + Cp + 2 e⁻", "note": "Ir(NMe3)⁺ has 1 stretched or broken Ir–N bond (3.01 Å), 2 stretched or broken C–H bonds (2.46, 3.06 Å), 1 new Ir–C contact at a bonding distance (1.99 Å) and 2 new Ir–H contacts at a bonding distance (1.53, 1.54 Å). So this value isn't comparable with an intact ion's.", "ωB97M-V": 9.41, "PBE0-D3(BJ)": 9.31, "r²SCAN-D4": 9.16, "B2GP-PLYP-D3(BJ)": 9.51}, {"member": "e⁻ + CuCp(NMe3) → Cu(NMe3)⁺ + Cp + 2 e⁻", "ωB97M-V": 8.78, "PBE0-D3(BJ)": 8.73, "r²SCAN-D4": 8.98, "B2GP-PLYP-D3(BJ)": 8.9}], "agreement": {"margin": 0.05, "all methods": {"on_each_member's_sign": {"agree": 4, "disagree": 0}, "on_each_pair's_order": {"agree": 3, "disagree": 1, "too_close_to_tell": 2}}, "PBE0-D3(BJ) against ωB97M-V": {"on_each_member's_sign": {"agree": 4, "disagree": 0}, "on_each_pair's_order": {"agree": 6, "disagree": 0}, "mean_difference": -0.035, "mean_absolute_difference_as_percent_of_the_mean_size": 0.4, "mean_absolute_difference_in_changes_between_members_as_percent_of_their_mean_size": 18.9}, "r²SCAN-D4 against ωB97M-V": {"on_each_member's_sign": {"agree": 4, "disagree": 0}, "on_each_pair's_order": {"agree": 4, "disagree": 1, "too_close_to_tell": 1}, "mean_difference": 0.108, "mean_absolute_difference_as_percent_of_the_mean_size": 2.6, "mean_absolute_difference_in_changes_between_members_as_percent_of_their_mean_size": 79.1}, "B2GP-PLYP-D3(BJ) against ωB97M-V": {"on_each_member's_sign": {"agree": 4, "disagree": 0}, "on_each_pair's_order": {"agree": 5, "disagree": 0, "too_close_to_tell": 1}, "mean_difference": 0.138, "mean_absolute_difference_as_percent_of_the_mean_size": 1.5, "mean_absolute_difference_in_changes_between_members_as_percent_of_their_mean_size": 15.4}}}, {"quantity": "the threshold at 0 K of dissociative attachment, with the electron on what remains, in eV", "methods_and_checks": ["A threshold is the least energy that an electron has to bring for the parts at rest, with no barrier or resonance calculated, and a negative one means that the step gives out energy. Single points in PySCF, in a triple-zeta basis with diffuse functions (quadruple zeta for CCSD(T)), on ωB97X-D3(BJ) structures, with a shared spin–orbit shift and, unless the value is vertical, zero-point energy. A member may never have been made. Each ion has the lowest form that any start reached. Other isomers weren't searched for, and may lie lower. Thresholds of attachment aren't checked against measurements."], "members": [{"member": "e⁻ + CoCp(NMe3) → Co(NMe3)⁻ (as loosely held pieces) + Cp", "note": "Co(NMe3)⁻ has 1 stretched or broken Co–N bond (4.87 Å). Without the long bond, its pieces are Co (Hirshfeld charge -0.86) and C3H9N (Hirshfeld charge -0.13). So this value isn't comparable with an intact ion's.", "ωB97M-V": 3.29, "PBE0-D3(BJ)": 3.16, "r²SCAN-D4": 3.36, "B2GP-PLYP-D3(BJ)": 3.49}, {"member": "e⁻ + RhCp(NMe3) → Rh(NMe3)⁻ (as loosely held pieces) + Cp", "note": "Rh(NMe3)⁻ has 1 stretched or broken Rh–N bond (4.58 Å). Without the long bond, its pieces are Rh (Hirshfeld charge -0.85) and C3H9N (Hirshfeld charge -0.15). So this value isn't comparable with an intact ion's.", "ωB97M-V": 3.25, "PBE0-D3(BJ)": 3.11, "r²SCAN-D4": 3.23, "B2GP-PLYP-D3(BJ)": 3.37}, {"member": "e⁻ + IrCp(NMe3) → Ir(NMe3)⁻ (as loosely held pieces) + Cp", "note": "Ir(NMe3)⁻ has 1 stretched or broken Ir–N bond (4.30 Å). Without the long bond, its pieces are Ir (Hirshfeld charge -0.83) and C3H9N (Hirshfeld charge -0.17). So this value isn't comparable with an intact ion's.", "ωB97M-V": 3.02, "PBE0-D3(BJ)": 2.96, "r²SCAN-D4": 2.95, "B2GP-PLYP-D3(BJ)": 3.19}, {"member": "e⁻ + CuCp(NMe3) → Cu(NMe3)⁻ (as loosely held pieces) + Cp", "note": "Cu(NMe3)⁻ has 1 stretched or broken Cu–N bond (4.71 Å). Without the long bond, its pieces are Cu (Hirshfeld charge -0.87) and C3H9N (Hirshfeld charge -0.12). So this value isn't comparable with an intact ion's.", "ωB97M-V": 2.64, "PBE0-D3(BJ)": 2.43, "r²SCAN-D4": 2.59, "B2GP-PLYP-D3(BJ)": 2.82}], "agreement": {"margin": 0.05, "all methods": {"on_each_member's_sign": {"agree": 4, "disagree": 0}, "on_each_pair's_order": {"agree": 5, "disagree": 0, "too_close_to_tell": 1}}, "PBE0-D3(BJ) against ωB97M-V": {"on_each_member's_sign": {"agree": 4, "disagree": 0}, "on_each_pair's_order": {"agree": 5, "disagree": 0, "too_close_to_tell": 1}, "mean_difference": -0.135, "mean_absolute_difference_as_percent_of_the_mean_size": 4.4, "mean_absolute_difference_in_changes_between_members_as_percent_of_their_mean_size": 21.1}, "r²SCAN-D4 against ωB97M-V": {"on_each_member's_sign": {"agree": 4, "disagree": 0}, "on_each_pair's_order": {"agree": 5, "disagree": 0, "too_close_to_tell": 1}, "mean_difference": -0.0175, "mean_absolute_difference_as_percent_of_the_mean_size": 1.7, "mean_absolute_difference_in_changes_between_members_as_percent_of_their_mean_size": 20.6}, "B2GP-PLYP-D3(BJ) against ωB97M-V": {"on_each_member's_sign": {"agree": 4, "disagree": 0}, "on_each_pair's_order": {"agree": 5, "disagree": 0, "too_close_to_tell": 1}, "mean_difference": 0.167, "mean_absolute_difference_as_percent_of_the_mean_size": 5.5, "mean_absolute_difference_in_changes_between_members_as_percent_of_their_mean_size": 11.5}}}]}